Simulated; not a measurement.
{"formula": "CaFeNb2N4", "space_group": "Cmcm", "property": "Bader charges", "method": {"name": "r²SCAN, with Bader's analysis of the density", "program": "our DFT code", "known_error": "In our tests on over 100 crystals, our DFT code's and VASP's mean charges of an element differed by 0.01 e in the median, and by about 0.3 e at most, in perchlorates, where our DFT code's match a calculation with all the electrons."}, "notes": ["Sites are numbered by element in the order of the structure's list, and are given only where an element's atoms differ by 0.05 e or more.", "A Bader charge is not an oxidation state: in a salt it's usually smaller, and in an alloy it also counts how the atoms share the space.", "Our own script averages the atoms' charges, and gives any maximum of the density on a bond between two like atoms of a non-metal or metalloid to those atoms.", "Electrons between the atoms, as in an electride, count as an atom's unless the density has a maximum there.", "The remaining notes are on the crystal's structure and ground state.", "r²SCAN can give a metal moments that are too large, or that the real one lacks, and can choose the wrong order."], "caution": "The crystal's structure or ground state is in some doubt; see the notes after the results.", "structure": {"cell": {"a": 3.125, "b": 10.7, "c": 10.813}, "sites": [["Ca", "4c", 0, 0.1066, 0.25], ["Fe", "4c", 0, 0.8405, 0.25], ["Nb", "8f", 0, 0.3694, 0.0481], ["N", "4a", 0, 0, 0], ["N", "4c", 0, 0.4405, 0.25], ["N", "8f", 0, 0.2717, 0.6115]], "relaxed_in": "r²SCAN", "starting_structure": "a calculated one from the Alexandria database"}, "values": {"mean_charges_e": {"Ca": 1.48, "Fe": 0.92, "Nb": 2.09, "N": -1.65}, "charges_of_unlike_sites_e": {"N1": -1.69, "N2": -1.6, "N3": -1.65}, "mean_basin_volumes_Å3": {"Ca": 11.0, "Fe": 8.9, "Nb": 10.8, "N": 12.2}}, "ground_state": {"method": "r²SCAN", "program": "our DFT code", "energy_above_hull_meV_per_atom": 34, "magnetic_order": "antiferromagnetic"}, "notes_on_the_results": {"notes": ["The remaining notes are on the crystal's structure and ground state.", "A non-collinear magnetic order, of which none was calculated, is likely to be lower.", "In its magnetic order, a distortion shifts atoms by up to 0.01 Å, which is averaged out in the structure that is given.", "The ground state's bands, in r²SCAN, touch or overlap only slightly, and that functional can close a real gap."]}, "run_times": {"this_property": ["Our DFT code, r²SCAN single point with Bader charges (32 atoms, 320 k-points, spin-polarised): 3.0 min on 16 vCPUs (AMD EPYC)."]}}